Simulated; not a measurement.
{"formula": "Sr6In2ON", "space_group": "Fm-3m", "property": "band gap and magnetic moments under pressure", "method": {"name": "r²SCAN+rVV10, from cells of slightly less and more volume with the shape and atoms relaxed, at 0 K", "program": "dft", "known_error": "In our tests of r²SCAN on nine mostly stiff crystals without moments, the gap's dE/d ln V was on average 1.0 eV from the measured one and its dE/dP 7 meV per GPa, though a soft crystal's error per GPa can be many times that, and those tests say nothing of a magnet's slopes."}, "notes": ["The remaining notes are on the crystal's structure and ground state.", "r²SCAN+rVV10 can choose the wrong magnetic order, or give one to a crystal that really has none."], "caution": "Some of these results are doubtful; see the notes after them.", "structure": {"cell": {"a": 10.435}, "sites": [["Sr", "24e", 0.252, 0, 0], ["In", "8c", 0.25, 0.25, 0.25], ["O", "4a", 0, 0, 0], ["N", "4b", 0.5, 0.5, 0.5]], "relaxed_in": "r²SCAN+rVV10", "starting_structure": "a calculated one from the Alexandria database"}, "values": {"gap_slope_with_pressure_meV_per_GPa": -31.1, "gap_slope_with_log_volume_eV": 1.34, "least_direct_gap_slope_with_log_volume_eV": 0.46, "log_moment_slope_with_log_volume": 0.1, "hydrostatic_bulk_modulus_GPa": 43.1}, "ground_state": {"method": "r²SCAN+rVV10", "program": "dft", "energy_above_hull_meV_per_atom": 0, "band_gap_eV": 0.24, "magnetic_order": "antiferromagnetic"}, "notes_on_the_results": {"notes": ["With 1% less and more volume (steps of 0.01 in ln V), and the shape and atoms relaxed, in the same magnetic order, the pressure changes by +0.44 and −0.42 GPa, which is a bulk modulus of 43.1 GPa.", "The r²SCAN+rVV10 gap changes by −14 meV when squeezed and by +13 meV when stretched, so dE/d ln V is 1.34 eV and dE/dP is −31.1 meV per GPa.", "The least direct gap changes by −5 meV when squeezed and by +5 meV when stretched, so its dE/d ln V is 0.46 eV and its dE/dP is −10.7 meV per GPa.", "The integral of the spin density's size, which is 0.25 μB per atom, changes by −0.10% when squeezed and by +0.10% when stretched, so d ln m/d ln V is 0.10.", "A slope of under 1 eV in the volume is within the method's error, so even its sign is unsure.", "The remaining notes are on the crystal's structure and ground state.", "In its magnetic order, a distortion strains the crystal by up to 0.4% and shifts atoms by up to 0.03 Å, which is averaged out in the structure that is given.", "In r²SCAN+rVV10, a gap as narrow as this crystal's is often half the real one, or less."]}, "run_times": {"this_property": ["r²SCAN+rVV10 relaxation in a fixed cell, 5 runs (20 atoms, 64 k-points, spin-polarised): from 15 s (1 step) to 24 s (3 steps) on 16 vCPUs (AMD EPYC), summing to 1.7 min.", "r²SCAN+rVV10 single point with band energies, 3 runs (20 atoms, 64 k-points, bands at 49 k-points, spin-polarised): 34 to 38 s each on 16 vCPUs (AMD EPYC), summing to 1.8 min.", "Together these used 55 vCPU-minutes."]}}